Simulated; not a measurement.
{"subject": "Segregation of Mo in place of Al to the Σ9 (221)[1-10] symmetric tilt boundary of NiAl (CsCl type)", "series": ["Guests in place of Al at the Σ9 (221)[1-10] symmetric tilt boundary of NiAl (CsCl type), in which the guest changes", "Mo in place of Al at the grain boundaries of NiAl (CsCl type), in which the boundary changes"], "method": "Plane-wave PAW r²SCAN, at a cutoff of 480 eV, with no spin–orbit coupling, zero-point energy or entropy. The periodic cell has 168 sites and one guest for every 0.74 nm² of the boundary, 8.6 Å from its images. Its size is fixed, and its second boundary, whose atoms are held, is 13.9 Å away. The learned potential PET-MAD proposed forms at the boundary from 54 starts. r²SCAN relaxed 6 of those forms, mostly the likeliest to be lowest. The perfect crystal, in a cell of 128 sites, was searched likewise. Throughout, the perfect crystal included, the guest replaces one Al atom. It may prefer another sort of site, which isn't compared here. A guest beside a vacancy wasn't tried, and a large one may lie lower there. Relaxations ran to 0.015 eV/Å, looser than the program's default, on 5 k-points with a Gaussian smearing of 0.25 eV. Each energy is a single point on 30 k-points, at a smearing of 0.15 eV, with a search for lower electronic states, extrapolated to no smearing. In those the program solves a few k-points and interpolates to the rest, which isn't its default, and the search's trials take a coarser mesh. The other cells' meshes are about as dense. The other methods are such single points on r²SCAN's lowest structures, scaled to their own volume of NiAl: PBEsol (360 eV, lengths × 0.9993) and RPBE (360 eV, lengths × 1.0186). Neighbours are an element's atoms up to 1.25 times as far as its nearest. A Bader charge is left out where the program warned that the basins are ill-defined. A segregation energy is a form's energy less that of the guest's lowest form in the perfect crystal, so a negative one means that the boundary binds it. Whether the guest would dissolve or precipitate isn't tested.", "known_errors": "In our tests on 6 cases in conducting compounds, twice the area moved the lowest segregation energy by 0.03 eV on average (3% of the mean size, and at most 0.05 eV), and the change in the work of separation by 0.02 eV on average (2% of the mean size, and at most 0.03 eV). Harder searches on other potentials found a form over 0.05 eV lower, in the bulk or at the boundary, in 1 of 20 random cases, and on the faces in 1 of 20. The wider cells were of NiAl, RuAl and TiN, the searches were in those, ZrN and TaN, and neither had a silicide or an antisite.", "lab_check": "Too few measurements could be compared to pass or fail our segregation energies in conducting compounds. Against the only one, a loosely measured free energy in NiAl, r²SCAN bound the guest too strongly, by 438% of the measured size.", "clean_boundary": {"method": "r²SCAN", "crystal": "CsCl type", "sigma": 9, "disorientation_deg": 38.94, "energy_J_m2": 1.198, "excess_volume_A": 0.5, "roomiest_hole_radius_A": 2.11, "roomiest_hole_radius_in_the_bulk_A": 1.6, "repeat_in_coincidence_cells": 1, "found_by": "A search of 5,180 trials on interatomic potentials, ranked by the learned PET-MAD, varied the grains' slide, the boundary's number of atoms and its repeat, at the crystal's composition. r²SCAN relaxed the lowest candidates, and this is the lowest of those that ended soundly, or the simplest that ties with it. Another form lies within 3% of its energy."}, "in_the_perfect_crystal": [{"form": "in place of Al", "r²SCAN": {"site_without_the_guest": {"neighbours": "8 Ni at a mean 2.48 Å and 6 Al at a mean 2.86 Å", "Voronoi_volume_A3": 11.7}, "guest_to_neighbours_A": {"Ni": [2.49, 2.5, 2.5, 2.5, 2.5, 2.5, 2.5, 2.5], "Al": [2.88, 2.88, 2.88, 2.88, 2.88, 2.88]}, "guest_Voronoi_volume_A3": 12.0, "largest_move_of_the_host_A": 0.02, "guest_Bader_charge_e": 0.45, "guest_Hirshfeld_moment_muB": 0.33}, "PBEsol": {"guest_Hirshfeld_moment_muB": 0.0}, "RPBE": {"guest_Hirshfeld_moment_muB": 0.0}}], "at_the_boundary": [{"form": "in place of Al, 2.2 Å from the plane", "such_places_per_nm2": 4.06, "r²SCAN": {"site_without_the_guest": {"neighbours": "7 Ni at a mean 2.50 Å and 6 Al at a mean 2.87 Å", "Voronoi_volume_A3": 12.9}, "guest_off_that_site_A": 0.33, "guest_to_neighbours_A": {"Ni": [2.47, 2.47, 2.5, 2.5, 2.59, 2.69, 2.87], "Al": [2.65, 2.8, 2.8, 2.84, 3.04, 3.04, 3.14]}, "guest_Voronoi_volume_A3": 13.3, "largest_move_of_the_host_A": 0.16, "guest_Bader_charge_e": 0.15, "guest_Hirshfeld_moment_muB": 0.0, "segregation_energy_eV": -0.92}, "PBEsol": {"guest_Hirshfeld_moment_muB": 0.0}, "RPBE": {"guest_Hirshfeld_moment_muB": 0.0}}, {"form": "in place of Al, 2.7 Å from the plane", "such_places_per_nm2": 4.06, "r²SCAN": {"site_without_the_guest": {"neighbours": "9 Ni at a mean 2.59 Å and 7 Al at a mean 3.17 Å", "Voronoi_volume_A3": 13.5}, "guest_to_neighbours_A": {"Ni": [2.52, 2.52, 2.55, 2.55, 2.56, 2.56, 2.68, 2.73, 2.73], "Al": [2.83, 2.84, 3.02, 3.18, 3.18, 3.46, 3.46]}, "guest_Voronoi_volume_A3": 13.5, "largest_move_of_the_host_A": 0.1, "guest_Bader_charge_e": 0.58, "guest_Hirshfeld_moment_muB": 0.0, "segregation_energy_eV": -0.69}}, {"form": "in place of Al, 0.3 Å from the plane", "such_places_per_nm2": 4.06, "r²SCAN": {"site_without_the_guest": {"neighbours": "6 Ni at a mean 2.53 Å and 7 Al at a mean 2.92 Å", "Voronoi_volume_A3": 14.2}, "guest_to_neighbours_A": {"Ni": [2.46, 2.48, 2.48, 2.5, 2.53, 2.61], "Al": [2.86, 2.86, 2.88, 2.88, 3.0, 3.02, 3.03]}, "guest_Voronoi_volume_A3": 14.2, "largest_move_of_the_host_A": 0.09, "guest_Bader_charge_e": 0.43, "guest_Hirshfeld_moment_muB": 0.0, "segregation_energy_eV": -0.66}}, {"form": "in place of Al, 3.0 Å from the plane (the tightest site)", "such_places_per_nm2": 4.06, "r²SCAN": {"site_without_the_guest": {"neighbours": "9 Ni at a mean 2.57 Å and 5 Al at a mean 2.89 Å", "Voronoi_volume_A3": 12.6}, "guest_to_neighbours_A": {"Ni": [2.52, 2.52, 2.53, 2.54, 2.57, 2.58, 2.61, 2.61, 2.67], "Al": [2.74, 2.86, 2.88, 3.0, 3.0]}, "guest_Voronoi_volume_A3": 12.7, "largest_move_of_the_host_A": 0.06, "guest_Bader_charge_e": 0.51, "guest_Hirshfeld_moment_muB": 0.0, "segregation_energy_eV": -0.58}}, {"form": "in place of Al, 0.2 Å from the plane", "such_places_per_nm2": 4.06, "r²SCAN": {"site_without_the_guest": {"neighbours": "6 Ni at a mean 2.44 Å and 6 Al at a mean 2.83 Å", "Voronoi_volume_A3": 12.9}, "guest_to_neighbours_A": {"Ni": [2.36, 2.39, 2.39, 2.5, 2.75, 2.75], "Al": [2.69, 2.72, 2.82, 2.83, 2.96, 2.96, 3.21]}, "guest_Voronoi_volume_A3": 13.3, "largest_move_of_the_host_A": 0.17, "guest_Bader_charge_e": -0.01, "guest_Hirshfeld_moment_muB": 0.0, "segregation_energy_eV": -0.49}}, {"form": "in place of Al, 0.3 Å from the plane (the roomiest site)", "such_places_per_nm2": 4.06, "r²SCAN": {"site_without_the_guest": {"neighbours": "6 Ni at a mean 2.53 Å and 7 Al at a mean 2.96 Å", "Voronoi_volume_A3": 14.5}, "guest_to_neighbours_A": {"Ni": [2.38, 2.43, 2.5, 2.54, 2.7, 2.7], "Al": [2.67, 2.85, 2.86, 3.0, 3.0, 3.14, 3.15]}, "guest_Voronoi_volume_A3": 14.5, "largest_move_of_the_host_A": 0.07, "guest_Hirshfeld_moment_muB": 0.0, "segregation_energy_eV": -0.45}}], "lowest_form": {"segregation_energy_eV": {"r²SCAN": -0.92, "PBEsol": -0.82, "RPBE": -0.77}, "agreement": "The methods agree on the sign. In r²SCAN, PBEsol and RPBE the boundary binds the guest. They span 0.15 eV, or 16% of the largest."}, "cohesion": {"method": "The cell is parted at a weak cut, though not the weakest, by 13 Å of vacuum, with a dipole correction, and relaxed. The change in the work of separation is the guest's energy on the faces less that in its lowest form at the boundary (Rice and Wang's measure), so a positive one strengthens it and a negative one embrittles it. This is ideal brittle parting, with no plasticity, and it matters only as far as the guest gathers there. r²SCAN relaxed 5 of the potential's forms on the faces.", "lab_check": "Too few measurements could be compared to pass or fail our changes to cohesion in conducting compounds. r²SCAN had the right sign for 0 of 2 guests that mechanical tests find to strengthen NiAl's boundaries, or for 2 of 2 with the guest left where the cut finds it. No other compound was checked.", "with_the_guest_in_its_lowest_form_on_or_just_under_either_face": {"form": "in place of Al, 1.7 Å beneath the outermost plane of a face that ends in Ni", "r²SCAN": {"site_without_the_guest": {"neighbours": "6 Ni at a mean 2.38 Å and 5 Al at a mean 2.90 Å", "Voronoi_volume_A3": 14.6}, "guest_off_that_site_A": 0.8, "guest_to_neighbours_A": {"Ni": [2.31, 2.44, 2.44, 2.48, 2.49, 2.62], "Al": [2.65, 2.86, 2.86, 2.9, 2.99, 2.99]}, "guest_Voronoi_volume_A3": 13.2, "largest_move_of_the_host_A": 0.52, "guest_Bader_charge_e": 0.22, "guest_Hirshfeld_moment_muB": 0.0, "change_in_work_function_eV": 0.05, "segregation_energy_eV": -0.84}, "PBEsol": {"guest_Hirshfeld_moment_muB": 0.0}, "RPBE": {"guest_Hirshfeld_moment_muB": 0.0}, "change_in_work_of_separation_eV_per_guest": {"r²SCAN": 0.08, "PBEsol": 0.04, "RPBE": 0.11}, "at_this_coverage": {"r²SCAN": {"J_m2": 0.02, "percent_of_the_clean_work": 0.4}}, "agreement": "In r²SCAN and RPBE it raises the work of this parting, which may not be the easiest. In PBEsol the value is within 0.05 eV of zero. They span 0.07 eV, or 64% of the largest."}, "with_the_guest_left_where_that_cut_finds_it": "That cut misses the guest, which stays 3.1 Å under a face."}, "structure": {"about": "The lowest form at the boundary, relaxed in r²SCAN, in Å, from the guest outwards. The boundary is normal to z.", "cell": [[6.075, 6.075, 0.0], [-6.075, 6.075, 0.0], [0.0, 0.0, 27.729]], "atoms": "Mo 0.00 0.00 0.00; Ni 2.07 -1.30 0.38; Ni -2.07 -1.30 0.38; Ni -2.08 1.14 -0.79; Ni 2.08 1.14 -0.79; Ni 0.00 0.56 -2.53; Al 0.00 -1.28 2.32; Ni 0.00 -2.07 -1.72; Al 2.08 0.78 1.72; Al -2.08 0.78 1.72; Al 0.00 2.62 -1.07; Ni 0.00 -2.82 0.54; Al -2.02 -0.82 -2.12; Al 2.02 -0.82 -2.12; Al 0.00 2.67 1.66; Ni 0.00 0.92 3.18; Ni 2.02 3.17 0.54; Ni -2.02 3.17 0.54; Al -4.08 -0.18 -0.27; Al 4.08 -0.18 -0.27; Al -2.00 -3.45 -1.05; Al 2.00 -3.45 -1.05; Al -2.02 1.88 -3.12; Al 2.02 1.88 -3.12; Al -2.02 -3.35 1.70; Al 2.02 -3.35 1.70; Al 0.00 -1.46 -4.06; Ni 2.03 2.62 3.29; Ni -2.03 2.62 3.29; Ni -2.03 3.89 -1.77; Ni 2.03 3.89 -1.77; Ni 0.00 4.77 0.39; Ni 0.00 3.24 -3.55; Ni 0.00 -3.48 3.31; Al 4.10 -1.24 2.25; Al -4.10 -1.24 2.25; Ni 0.00 -1.15 4.70; Ni -4.07 0.59 -2.61; Ni 4.07 0.59 -2.61; Ni -2.04 -0.15 -4.52; Ni 2.04 -0.15 -4.53; Ni -2.03 -2.82 -3.55; Ni 2.03 -2.82 -3.55; Ni 0.00 -4.94 -0.79; Al 0.00 1.20 -4.97; Al -2.03 0.32 4.70; Al 2.03 0.32 4.70; Al 0.00 -4.14 -3.09; Ni -4.05 0.94 3.22; Ni 4.05 0.94 3.22; Al -2.03 -2.53 4.23; Al 2.03 -2.53 4.23; Al 0.00 3.54 4.21; Al 0.00 -5.28 1.67; Al 0.00 5.24 -2.14; Ni 0.00 1.46 5.57; Al -4.05 -1.47 -4.07; Al 4.06 -1.47 -4.07; Ni -4.05 -1.15 4.68; Ni 4.05 -1.15 4.68; Ni -2.02 2.57 -5.49; Ni 2.02 2.57 -5.49; Ni 0.00 -3.51 -5.48; Ni 0.00 -0.81 -6.47; Al -4.05 1.22 -4.99; Al 4.05 1.22 -4.99; Al -2.02 -2.18 -5.96; Al 2.03 -2.18 -5.96; Al 0.00 -3.21 5.97; Al -2.02 2.87 5.95; Al 2.03 2.87 5.95; Al 0.00 -0.45 6.99; Ni -2.02 -1.75 6.48; Ni 2.02 -1.75 6.48; Ni -4.05 1.47 5.60; Ni 4.06 1.47 5.60; Al 0.00 3.91 -5.95; Al -2.02 0.54 -6.87; Al 2.03 0.54 -6.87; Al 0.00 -5.76 4.70; Ni 0.00 5.96 -4.50; Ni 0.00 1.84 -7.36; Ni -4.05 -0.81 -6.47; Ni 4.05 -0.81 -6.47; Ni -2.02 0.90 7.38; Ni 2.03 0.90 7.38; Ni 0.00 4.32 6.47; Al -4.05 -0.46 6.98; Al 4.05 -0.46 6.98; Al 0.00 2.25 7.89; Al 0.00 -2.80 -7.90; Ni -2.02 -1.39 -8.25; Ni 2.02 -1.39 -8.25; Ni -4.04 1.83 -7.38; Ni 4.05 1.83 -7.38; Ni 0.00 -2.48 8.37; Al -2.02 3.28 -7.91; Al 2.03 3.28 -7.90; Al 0.00 -5.53 -6.87; Al -2.02 -3.82 7.90; Al 2.03 -3.82 7.90; Ni 0.00 -5.19 7.39; Al -2.02 -1.12 8.86; Al 2.03 -1.12 8.86; Al 0.00 -0.26 -9.18; Ni -2.02 3.59 8.36; Ni 2.03 3.59 8.36; Ni 0.00 0.23 9.35; Ni -2.02 1.21 -9.17; Ni 2.03 1.21 -9.17; Ni 0.00 4.68 -8.24; Al 0.00 2.60 -9.62; Al -4.05 -0.26 -9.18; Al 4.05 -0.26 -9.18; Al -2.02 1.57 9.78; Al 2.03 1.57 9.79; Al 0.00 4.95 8.86; Ni -4.05 0.23 9.35; Ni 4.05 0.23 9.35; Ni 0.00 -4.87 -9.17; Al -2.02 -3.48 -9.63; Al 2.03 -3.48 -9.63; Ni 0.00 2.92 10.30; Al 0.00 -4.51 9.79; Ni -2.02 -0.90 -10.63; Ni 2.03 -0.90 -10.63; Ni 0.00 -2.57 -10.57; Al 0.00 -1.80 10.74; Ni -2.02 -3.15 10.31; Ni 2.03 -3.15 10.31; Ni -2.02 3.51 -10.57; Ni 2.03 3.51 -10.57; Ni -2.02 -0.48 11.25; Ni 2.03 -0.48 11.25; Al -4.05 -1.80 10.74; Al 4.05 -1.80 10.74; Al 0.00 0.94 11.73; Ni 0.00 5.17 -10.63; Al -2.02 1.28 -11.61; Al 2.03 1.28 -11.61; Al 0.00 -0.74 -12.20; Al -4.05 0.94 11.73; Al 4.05 0.93 11.73; Ni -2.02 2.29 12.11; Ni 2.03 2.29 12.11; Al 0.00 -4.79 -11.61; Ni 0.00 5.59 11.25; Al -2.02 -2.68 -12.15; Al 2.03 -2.68 -12.15; Al 0.00 3.39 -12.15; Ni 0.00 -3.78 12.11; Al -4.05 -0.74 -12.20; Al 4.05 -0.74 -12.20; Ni 0.00 -1.05 13.05; Al -2.02 -2.52 12.83; Al 2.03 -2.52 12.83; Al 0.00 3.55 12.83; Ni 0.00 1.35 -13.48; Ni 0.00 -3.12 -13.31; Ni -4.05 -1.05 13.04; Ni 4.05 -1.05 13.04; Al -2.02 0.26 13.59; Al 2.03 0.26 13.59; Ni -2.02 2.96 -13.31; Ni 2.03 2.96 -13.31; Ni -4.05 1.36 -13.48; Ni 4.05 1.35 -13.48; Al 0.00 -5.82 13.59"}, "run_times": ["relaxations with the learned potential PET-MAD, which propose the guest's sites, 3 runs (128 to 168 atoms): 44 to 158 s each on 16 vCPUs (AMD EPYC, Intel Xeon).", "r²SCAN relaxation, 10 runs (128 to 168 atoms): 86 to 869 s each on 8 vCPUs (AMD EPYC, Intel Xeon).", "r²SCAN single point, with a search for lower electronic states, in the DFT code, 2 runs (128 atoms): 30 to 50 s each on one H200.", "PBEsol stresses of the perfect crystal, for its lattice, in the DFT code (2 atoms): 5 s on 16 vCPUs (AMD EPYC).", "PBEsol single point, with a search for lower electronic states, in the DFT code, 3 runs (128 to 168 atoms): 17 to 27 s each on one H200.", "PBEsol single point, with a search for lower electronic states, in the DFT code, 4 runs (128 to 168 atoms): 56 to 727 s each on 16 vCPUs (AMD EPYC, Intel Xeon).", "RPBE stresses of the perfect crystal, for its lattice, in the DFT code (2 atoms): 7 s on 16 vCPUs (AMD EPYC).", "RPBE single point, with a search for lower electronic states, in the DFT code, 2 runs (128 to 168 atoms): 24 s each on one H200.", "RPBE single point, with a search for lower electronic states, in the DFT code, 4 runs (128 to 168 atoms): 88 to 1,147 s each on 16 vCPUs (AMD EPYC, AMD EPYC 9755, Intel Xeon).", "r²SCAN single point, with a search for lower electronic states, in the DFT code, 7 runs (168 atoms): 582 to 2,144 s each on 16 vCPUs (AMD EPYC, Intel Xeon).", "r²SCAN relaxation (168 atoms): 17 s on one H200.", "r²SCAN relaxation, 6 runs (168 atoms): 249 to 1,118 s each on 16 vCPUs (AMD EPYC, AMD EPYC 9755, Intel Xeon, Intel Xeon 6975P-C).", "r²SCAN single point, with a search for lower electronic states, in the DFT code, 4 runs (168 atoms): 75 to 88 s each on one H100.", "RPBE single point, with a search for lower electronic states, in the DFT code (168 atoms): 28 s on one H100."]}